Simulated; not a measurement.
{"material": "MgS₀.₂₅Se₀.₆₈₇₅Te₀.₀₆₂₅/InP on InP(110)", "family": "junctions between semiconductors of different families", "design": {"substrate": "InP", "face": "110", "first": "MgS0.25Se0.6875Te0.0625", "second": "InP"}, "junction": "MgS₀.₂₅Se₀.₆₈₇₅Te₀.₀₆₂₅/InP on InP(110)", "substrate": "InP", "face": "110", "method": "VASP. Each layer is strained to the substrate's lattice and relaxed in r²SCAN+rVV10. Its band edges are HSE06's, plus the shift that spin–orbit coupling gives the valence edge in r²SCAN. A superlattice of the two, relaxed in r²SCAN, lines them up. An alloy's conduction edge is the centre of its lowest unfolded valley. Its valence edge comes from the centre of its cell's three top levels, split again by the standard three-band formula, with its parents' calculated splitting under this strain and the cell's own strength of spin–orbit coupling.", "check_against_measurements": {"summary": "Against 14 measured junctions between families, the barrier for holes missed by 0.38 eV on average and by up to 0.75. Ten have germanium or its tin alloy as one side, six of them from one laboratory, and all ten steps came out too large in size. Only two join a III–V to a II–VI, and both came out about 0.2 eV too small. The other two, with silicon and copper chloride, came out 0.6 eV too small, and silicon-rich layers were left out of these rules after that was seen. Ten were measured on (001), where the offset depends on the interface's make-up, and all were calculated on (110). Barriers for electrons missed by 0.34 on average, their changes were no better than predicting none, and the gaps weren't scored.", "properties": {"barrier for holes": {"bar": "missed, with values 0.38 eV off on average against a bar of 0.34, though its error in a change is 0.17 where predicting no change has 0.49", "least_change_taken_as_resolved": "0.65 eV"}}, "failed": {"barrier for electrons": "an error in a change of 0.34 eV, against a bar of 0.17 and 0.33 for predicting no change"}}, "limits": "The atoms are at rest and the interfaces abrupt. Each layer is taken as coherent and uniform, whether or not it could be grown so. This method's gaps are mostly too small, by up to about 0.3 eV in cubic III–V compounds, 0.5 in cubic II–VI ones and 0.9 in ZnO, so it can close a narrow gap that is really open. Real interfaces between families mix and dope each other, which is left out. Against the centre of the top levels in cells of 256 atoms, in r²SCAN without spin–orbit coupling, an alloy's valence edge was mostly within 0.04 eV, but up to 0.12 too low in alloys of very unlike anions, whose highest, partly localised level lay up to 0.18 above it. The small cell also mixes the valleys, so the conduction edge can lie 0.3 eV above the cell's lowest level, and is then uncertain by about 0.1.", "definition": "A barrier is the step in energy that a carrier meets in passing from the first layer into the second, as the mean of the superlattice's two interfaces. For electrons it is the second layer's conduction edge less the first's, and for holes the first layer's valence edge less the second's.", "barriers_eV": {"HSE06": {"electrons": -0.724, "holes": -1.239}, "HSE06 with spin–orbit coupling": {"electrons": -0.724, "holes": -1.119}}, "alignment_as_calculated": "of type I, with both carriers in the second layer", "first_layer": {"material": "MgS0.25Se0.6875Te0.0625", "cell": "one special quasirandom structure of 32 atoms", "unstrained_a_by_Vegards_law_A": 5.895, "mean_strain_in_plane_percent": -0.17, "strain_along_growth_axis_percent": 0.1, "mean_tensile_stress_in_plane_GPa": -0.1, "mean_bond_lengths_A": {"Mg–S": 2.473, "Mg–Se": 2.566, "Mg–Te": 2.719}, "band_gap_eV": {"HSE06": 3.374, "HSE06 with spin–orbit coupling": 3.228}, "HSE06_valleys_above_conduction_edge_eV": {"Γ": [0.0], "X": [0.61, 0.61, 0.61], "Δ": [0.79, 0.79, 0.79], "L": [1.63, 1.64, 1.62, 1.62]}, "splitting_of_top_two_valence_bands_from_its_parents_under_this_strain_eV": 0.011, "small_cells_own_highest_level_above_the_valence_edge_eV": 0.081, "structure_before_relaxing": {"cell_A": [[8.323, 0.0, 0.0], [0.0, 11.77, 0.0], [0.0, 0.0, 8.345]], "symbols": ["Mg", "S", "Mg", "Te", "Mg", "Se", "Mg", "Se", "Mg", "S", "Mg", "S", "Mg", "Se", "Mg", "Se", "Mg", "S", "Mg", "Se", "Mg", "Se", "Mg", "Se", "Mg", "Se", "Mg", "Se", "Mg", "Se", "Mg", "Se"], "positions_A": [[0.0, 0.0, 1.043], [0.0, 1.471, 3.129], [2.081, 2.942, 3.129], [2.081, 4.414, 1.043], [0.0, 0.0, 5.216], [0.0, 1.471, 7.302], [2.081, 2.942, 7.302], [2.081, 4.414, 5.216], [0.0, 5.885, 1.043], [0.0, 7.356, 3.129], [2.081, 8.828, 3.129], [2.081, 10.299, 1.043], [0.0, 5.885, 5.216], [0.0, 7.356, 7.302], [2.081, 8.828, 7.302], [2.081, 10.299, 5.216], [4.161, 0.0, 1.043], [4.161, 1.471, 3.129], [6.242, 2.942, 3.129], [6.242, 4.414, 1.043], [4.161, 0.0, 5.216], [4.161, 1.471, 7.302], [6.242, 2.942, 7.302], [6.242, 4.414, 5.216], [4.161, 5.885, 1.043], [4.161, 7.356, 3.129], [6.242, 8.828, 3.129], [6.242, 10.299, 1.043], [4.161, 5.885, 5.216], [4.161, 7.356, 7.302], [6.242, 8.828, 7.302], [6.242, 10.299, 5.216]]}, "structure_after_relaxing": {"cell_A": [[8.323, 0.0, 0.0], [0.0, 11.77, 0.0], [0.0, 0.0, 8.345]], "symbols": ["Mg", "S", "Mg", "Te", "Mg", "Se", "Mg", "Se", "Mg", "S", "Mg", "S", "Mg", "Se", "Mg", "Se", "Mg", "S", "Mg", "Se", "Mg", "Se", "Mg", "Se", "Mg", "Se", "Mg", "Se", "Mg", "Se", "Mg", "Se"], "positions_A": [[0.061, -0.01, 1.104], [-0.01, 1.416, 3.125], [2.081, 2.729, 3.227], [2.064, 4.396, 1.073], [-0.002, 0.028, 5.144], [-0.018, 1.407, 7.297], [2.077, 2.85, 7.187], [2.071, 4.398, 5.171], [-0.114, 6.03, 1.116], [-0.008, 7.409, 3.149], [2.017, 8.834, 3.064], [2.071, 10.319, 1.079], [-0.0, 5.929, 5.149], [-0.0, 7.406, 7.287], [2.074, 8.938, 7.365], [2.076, 10.311, 5.178], [4.1, -0.023, 1.117], [4.17, 1.413, 3.131], [6.241, 2.797, 3.129], [6.258, 4.377, 1.085], [4.171, 0.018, 5.15], [4.18, 1.406, 7.306], [6.247, 2.944, 7.303], [6.251, 4.386, 5.175], [4.275, 5.971, 1.053], [4.166, 7.418, 3.148], [6.303, 8.82, 3.144], [6.251, 10.327, 1.078], [4.161, 5.893, 5.213], [4.159, 7.42, 7.29], [6.246, 8.898, 7.299], [6.252, 10.325, 5.189]]}}, "second_layer": {"material": "InP", "cell": "four atoms", "unstrained_a_by_Vegards_law_A": 5.885, "mean_strain_in_plane_percent": 0.0, "strain_along_growth_axis_percent": -0.0, "mean_tensile_stress_in_plane_GPa": -0.0, "mean_bond_lengths_A": {"In–P": 2.548}, "band_gap_eV": {"HSE06": 1.411, "HSE06 with spin–orbit coupling": 1.384}, "HSE06_valleys_above_conduction_edge_eV": {"Γ": [0.0], "L": [0.81, 0.81, 0.81, 0.81], "X": [0.97, 0.97, 0.97], "Δ": [1.04, 1.04, 1.04]}, "r2SCAN_splitting_of_top_two_valence_bands_eV": 0.0, "structure_before_relaxing": {"cell_A": [[4.161, 0.0, 0.0], [0.0, 5.885, 0.0], [0.0, 0.0, 4.161]], "symbols": ["In", "P", "In", "P"], "positions_A": [[0.0, 0.0, 1.04], [0.0, 1.471, 3.121], [2.081, 2.942, 3.121], [2.081, 4.414, 1.04]]}, "structure_after_relaxing": {"cell_A": [[4.161, 0.0, 0.0], [0.0, 5.885, 0.0], [0.0, 0.0, 4.161]], "symbols": ["In", "P", "In", "P"], "positions_A": [[0.0, 0.0, 1.04], [0.0, 1.471, 3.121], [2.081, 2.942, 3.121], [2.081, 4.414, 1.04]]}}, "superlattice_before_relaxing": {"cell_A": [[8.323, 0.0, 0.0], [0.0, 11.77, 0.0], [0.0, 0.0, 33.336]], "symbols": ["Mg", "S", "Mg", "Te", "Mg", "Se", "Mg", "Se", "Mg", "S", "Mg", "S", "Mg", "Se", "Mg", "Se", "Mg", "S", "Mg", "Se", "Mg", "Se", "Mg", "Se", "Mg", "Se", "Mg", "Se", "Mg", "Se", "Mg", "Se", "Mg", "S", "Mg", "Te", "Mg", "Se", "Mg", "Se", "Mg", "S", "Mg", "S", "Mg", "Se", "Mg", "Se", "Mg", "S", "Mg", "Se", "Mg", "Se", "Mg", "Se", "Mg", "Se", "Mg", "Se", "Mg", "Se", "Mg", "Se", "In", "P", "In", "P", "In", "P", "In", "P", "In", "P", "In", "P", "In", "P", "In", "P", "In", "P", "In", "P", "In", "P", "In", "P", "In", "P", "In", "P", "In", "P", "In", "P", "In", "P", "In", "P", "In", "P", "In", "P", "In", "P", "In", "P", "In", "P", "In", "P", "In", "P", "In", "P", "In", "P", "In", "P", "In", "P", "In", "P", "In", "P", "In", "P"], "positions_A": [[0.061, 11.76, 1.104], [8.313, 1.416, 3.125], [2.081, 2.729, 3.227], [2.064, 4.396, 1.073], [8.32, 0.028, 5.144], [8.305, 1.407, 7.297], [2.077, 2.85, 7.187], [2.071, 4.398, 5.171], [8.208, 6.03, 1.116], [8.315, 7.409, 3.149], [2.017, 8.834, 3.064], [2.071, 10.319, 1.079], [8.322, 5.929, 5.149], [8.323, 7.406, 7.287], [2.074, 8.938, 7.365], [2.076, 10.311, 5.178], [4.1, 11.747, 1.117], [4.17, 1.413, 3.131], [6.241, 2.797, 3.129], [6.258, 4.377, 1.085], [4.171, 0.018, 5.15], [4.18, 1.406, 7.306], [6.247, 2.944, 7.303], [6.251, 4.386, 5.175], [4.275, 5.971, 1.053], [4.166, 7.418, 3.148], [6.303, 8.82, 3.144], [6.251, 10.327, 1.078], [4.161, 5.893, 5.213], [4.159, 7.42, 7.29], [6.246, 8.898, 7.299], [6.252, 10.325, 5.189], [0.061, 11.76, 9.449], [8.313, 1.416, 11.47], [2.081, 2.729, 11.572], [2.064, 4.396, 9.419], [8.32, 0.028, 13.489], [8.305, 1.407, 15.642], [2.077, 2.85, 15.533], [2.071, 4.398, 13.516], [8.208, 6.03, 9.461], [8.315, 7.409, 11.495], [2.017, 8.834, 11.409], [2.071, 10.319, 9.424], [8.322, 5.929, 13.494], [8.323, 7.406, 15.633], [2.074, 8.938, 15.71], [2.076, 10.311, 13.523], [4.1, 11.747, 9.462], [4.17, 1.413, 11.476], [6.241, 2.797, 11.474], [6.258, 4.377, 9.43], [4.171, 0.018, 13.495], [4.18, 1.406, 15.651], [6.247, 2.944, 15.648], [6.251, 4.386, 13.52], [4.275, 5.971, 9.398], [4.166, 7.418, 11.493], [6.303, 8.82, 11.489], [6.251, 10.327, 9.424], [4.161, 5.893, 13.558], [4.159, 7.42, 15.636], [6.246, 8.898, 15.644], [6.252, 10.325, 13.534], [0.0, 0.0, 17.731], [0.0, 1.471, 19.811], [2.081, 2.942, 19.811], [2.081, 4.414, 17.731], [0.0, 0.0, 21.892], [0.0, 1.471, 23.973], [2.081, 2.942, 23.973], [2.081, 4.414, 21.892], [0.0, 0.0, 26.053], [0.0, 1.471, 28.134], [2.081, 2.942, 28.134], [2.081, 4.414, 26.053], [0.0, 0.0, 30.215], [0.0, 1.471, 32.295], [2.081, 2.942, 32.295], [2.081, 4.414, 30.215], [0.0, 5.885, 17.731], [0.0, 7.356, 19.811], [2.081, 8.828, 19.811], [2.081, 10.299, 17.731], [0.0, 5.885, 21.892], [0.0, 7.356, 23.973], [2.081, 8.828, 23.973], [2.081, 10.299, 21.892], [0.0, 5.885, 26.053], [0.0, 7.356, 28.134], [2.081, 8.828, 28.134], [2.081, 10.299, 26.053], [0.0, 5.885, 30.215], [0.0, 7.356, 32.295], [2.081, 8.828, 32.295], [2.081, 10.299, 30.215], [4.161, 0.0, 17.731], [4.161, 1.471, 19.811], [6.242, 2.942, 19.811], [6.242, 4.414, 17.731], [4.161, 0.0, 21.892], [4.161, 1.471, 23.973], [6.242, 2.942, 23.973], [6.242, 4.414, 21.892], [4.161, 0.0, 26.053], [4.161, 1.471, 28.134], [6.242, 2.942, 28.134], [6.242, 4.414, 26.053], [4.161, 0.0, 30.215], [4.161, 1.471, 32.295], [6.242, 2.942, 32.295], [6.242, 4.414, 30.215], [4.161, 5.885, 17.731], [4.161, 7.356, 19.811], [6.242, 8.828, 19.811], [6.242, 10.299, 17.731], [4.161, 5.885, 21.892], [4.161, 7.356, 23.973], [6.242, 8.828, 23.973], [6.242, 10.299, 21.892], [4.161, 5.885, 26.053], [4.161, 7.356, 28.134], [6.242, 8.828, 28.134], [6.242, 10.299, 26.053], [4.161, 5.885, 30.215], [4.161, 7.356, 32.295], [6.242, 8.828, 32.295], [6.242, 10.299, 30.215]]}, "superlattice_after_relaxing": {"cell_A": [[8.323, 0.0, 0.0], [0.0, 11.77, 0.0], [0.0, 0.0, 33.336]], "symbols": ["Mg", "S", "Mg", "Te", "Mg", "Se", "Mg", "Se", "Mg", "S", "Mg", "S", "Mg", "Se", "Mg", "Se", "Mg", "S", "Mg", "Se", "Mg", "Se", "Mg", "Se", "Mg", "Se", "Mg", "Se", "Mg", "Se", "Mg", "Se", "Mg", "S", "Mg", "Te", "Mg", "Se", "Mg", "Se", "Mg", "S", "Mg", "S", "Mg", "Se", "Mg", "Se", "Mg", "S", "Mg", "Se", "Mg", "Se", "Mg", "Se", "Mg", "Se", "Mg", "Se", "Mg", "Se", "Mg", "Se", "In", "P", "In", "P", "In", "P", "In", "P", "In", "P", "In", "P", "In", "P", "In", "P", "In", "P", "In", "P", "In", "P", "In", "P", "In", "P", "In", "P", "In", "P", "In", "P", "In", "P", "In", "P", "In", "P", "In", "P", "In", "P", "In", "P", "In", "P", "In", "P", "In", "P", "In", "P", "In", "P", "In", "P", "In", "P", "In", "P", "In", "P", "In", "P"], "positions_A": [[0.07, 11.763, 1.095], [8.312, 1.373, 3.153], [2.082, 2.67, 3.253], [2.068, 4.384, 1.124], [8.316, -0.021, 5.16], [8.306, 1.369, 7.302], [2.076, 2.813, 7.201], [2.067, 4.357, 5.18], [8.202, 6.025, 1.133], [8.318, 7.371, 3.181], [2.017, 8.79, 3.077], [2.069, 10.286, 1.103], [8.323, 5.892, 5.162], [8.322, 7.369, 7.288], [2.075, 8.889, 7.357], [2.071, 10.268, 5.182], [4.089, 11.743, 1.11], [4.171, 1.369, 3.157], [6.241, 2.748, 3.15], [6.258, 4.346, 1.123], [4.167, -0.037, 5.158], [4.178, 1.366, 7.304], [6.248, 2.899, 7.296], [6.255, 4.349, 5.178], [4.286, 5.969, 1.051], [4.164, 7.374, 3.172], [6.304, 8.765, 3.148], [6.251, 10.309, 1.093], [4.161, 5.839, 5.221], [4.16, 7.377, 7.288], [6.246, 8.855, 7.296], [6.25, 10.278, 5.186], [0.063, 11.723, 9.449], [8.311, 1.373, 11.468], [2.082, 2.677, 11.592], [2.067, 4.35, 9.438], [8.317, -0.014, 13.487], [8.32, 1.454, 15.601], [2.079, 2.956, 15.676], [2.066, 4.344, 13.534], [8.213, 5.985, 9.445], [8.318, 7.376, 11.462], [2.017, 8.799, 11.374], [2.07, 10.283, 9.4], [8.325, 5.868, 13.424], [8.326, 7.32, 15.561], [2.077, 8.849, 15.622], [2.07, 10.271, 13.473], [4.097, 11.705, 9.455], [4.173, 1.369, 11.465], [6.241, 2.756, 11.438], [6.258, 4.342, 9.408], [4.167, -0.036, 13.472], [4.165, 1.451, 15.583], [6.245, 2.973, 15.635], [6.258, 4.341, 13.46], [4.272, 5.931, 9.39], [4.164, 7.381, 11.48], [6.304, 8.779, 11.483], [6.251, 10.289, 9.419], [4.162, 5.81, 13.507], [4.158, 7.325, 15.59], [6.245, 8.83, 15.655], [6.253, 10.272, 13.541], [-0.001, -0.05, 17.832], [0.0, 1.534, 19.813], [2.081, 3.01, 19.794], [2.083, 4.421, 17.689], [-0.0, 0.054, 21.894], [-0.0, 1.521, 23.978], [2.081, 2.991, 23.964], [2.081, 4.465, 21.887], [-0.0, 0.053, 26.064], [0.001, 1.531, 28.143], [2.08, 3.006, 28.112], [2.08, 4.47, 26.035], [-0.003, 0.06, 30.228], [0.0, 1.424, 32.361], [2.08, 2.834, 32.115], [2.082, 4.476, 30.192], [0.001, 5.843, 17.817], [0.0, 7.419, 19.807], [2.081, 8.895, 19.79], [2.081, 10.297, 17.667], [0.0, 5.94, 21.893], [0.0, 7.41, 23.978], [2.08, 8.884, 23.98], [2.081, 10.35, 21.89], [0.0, 5.939, 26.064], [0.001, 7.392, 28.162], [2.08, 8.871, 28.156], [2.08, 10.348, 26.072], [0.001, 5.953, 30.279], [-0.012, 7.402, 32.382], [2.076, 8.83, 32.259], [2.081, 10.36, 30.233], [4.162, -0.046, 17.823], [4.162, 1.534, 19.809], [6.243, 3.011, 19.788], [6.241, 4.421, 17.674], [4.162, 0.054, 21.892], [4.162, 1.52, 23.978], [6.242, 2.995, 23.976], [6.243, 4.464, 21.89], [4.162, 0.053, 26.067], [4.16, 1.53, 28.148], [6.242, 3.006, 28.15], [6.242, 4.467, 26.061], [4.164, 0.063, 30.238], [4.161, 1.422, 32.378], [6.243, 2.86, 32.213], [6.24, 4.473, 30.249], [4.161, 5.845, 17.834], [4.161, 7.421, 19.818], [6.243, 8.893, 19.794], [6.242, 10.297, 17.68], [4.162, 5.939, 21.897], [4.162, 7.412, 23.977], [6.242, 8.882, 23.969], [6.243, 10.351, 21.887], [4.161, 5.938, 26.058], [4.16, 7.395, 28.148], [6.242, 8.864, 28.121], [6.242, 10.35, 26.052], [4.159, 5.957, 30.26], [4.171, 7.409, 32.354], [6.245, 8.836, 32.175], [6.241, 10.369, 30.173]]}, "run_times": ["r²SCAN+rVV10 relaxation of a strained layer in VASP, 2 runs (4 to 32 atoms): 53 to 2,755 s each on 16 vCPUs (AMD EPYC, Intel Xeon).", "r²SCAN and HSE06 levels of a strained layer in VASP, 2 runs (4 to 32 atoms): 90 to 1,272 s each on 16 vCPUs (AMD EPYC, Intel Xeon).", "r²SCAN levels of a strained layer, without and with spin–orbit coupling, in VASP, 2 runs (4 to 32 atoms): 52 to 587 s each on 16 vCPUs (AMD EPYC, Intel Xeon).", "r²SCAN relaxation of the superlattice in VASP (128 atoms): 3,242 s on 60 vCPUs (AMD EPYC)."]}